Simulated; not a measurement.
{"formula": "C16H22N2O4S", "space_group": "P1", "property": "refractive index and optical absorption", "method": {"name": "r²SCAN+rVV10 by independent particles, moved to HSE06's gap, without excitons, local fields, phonons or spin–orbit coupling", "program": "dft", "known_error": "In our tests on three crystals of molecules or rare-gas atoms the refractive index was 6 to 9% too high, partly because their relaxed cells are denser than the measured ones."}, "notes": ["Local fields, which are strong in a molecule or a molecular ion, would lower the index most along its bonds, and can halve the birefringence, though they hardly changed a carbonate's.", "The onsets rest on HSE06's gap, which is too narrow in such crystals, and leave out excitons, which lower a real edge and so take back much of that error, or reverse it. In our two tests, that gap lay 0.3 and 0.4 eV above the measured edge of absorption.", "Coordinates of k are in the reciprocal axes of the conventional cell."], "caution": "The crystal's structure or ground state is in some doubt; see the notes after the results.", "structure": {"cell": {"a": 5.12, "b": 5.746, "c": 15.14, "alpha": 82.33, "beta": 82.45, "gamma": 68.43}, "sites": [["C", "1a", 0, 0, 0], ["C", "1a", 0.0029, 0.9137, 0.3421], ["C", "1a", 0.0975, 0.1901, 0.0068], ["C", "1a", 0.1441, 0.3622, 0.7134], ["C", "1a", 0.1696, 0.8704, 0.132], ["C", "1a", 0.2742, 0.6978, 0.2139], ["C", "1a", 0.3573, 0.5957, 0.7748], ["C", "1a", 0.4785, 0.6199, 0.8532], ["C", "1a", 0.58, 0.5291, 0.193], ["C", "1a", 0.5684, 0.3395, 0.4378], ["C", "1a", 0.6071, 0.7881, 0.8518], ["C", "1a", 0.6869, 0.9053, 0.5227], ["C", "1a", 0.7299, 0.8165, 0.9268], ["C", "1a", 0.7929, 0.1126, 0.4806], ["C", "1a", 0.865, 0.9802, 0.9254], ["C", "1a", 0.9263, 0.1916, 0.5496], ["H", "1a", 0.0306, 0.3197, 0.5176], ["H", "1a", 0.0796, 0.0282, 0.583], ["H", "1a", 0.0892, 0.3479, 0.9583], ["H", "1a", 0.1149, 0.183, 0.73], ["H", "1a", 0.1405, 0.5842, 0.2297], ["H", "1a", 0.2879, 0.354, 0.6531], ["H", "1a", 0.4239, 0.8526, 0.3091], ["H", "1a", 0.4158, 0.4395, 0.49], ["H", "1a", 0.4632, 0.4976, 0.9133], ["H", "1a", 0.4567, 0.2853, 0.3924], ["H", "1a", 0.5517, 0.9641, 0.5836], ["H", "1a", 0.5971, 0.4322, 0.1342], ["H", "1a", 0.5677, 0.8577, 0.4781], ["H", "1a", 0.6196, 0.9063, 0.7901], ["H", "1a", 0.6524, 0.388, 0.2489], ["H", "1a", 0.6649, 0.4695, 0.4017], ["H", "1a", 0.7157, 0.6405, 0.1787], ["H", "1a", 0.7154, 0.6992, 0.9884], ["H", "1a", 0.7623, 0.2892, 0.5996], ["H", "1a", 0.8655, 0.7382, 0.5419], ["H", "1a", 0.8732, 0.1064, 0.8658], ["H", "1a", 0.9446, 0.5154, 0.7025], ["O", "1a", 0.0337, 1.0137, 0.4133], ["O", "1a", 0.2647, 0.4004, 0.7883], ["O", "1a", 0.3395, 0.7288, 0.7044], ["O", "1a", 0.7852, 0.8939, 0.3246], ["N", "1a", 0.0445, 0.8197, 0.072], ["N", "1a", 0.2497, 0.8349, 0.29], ["S", "1a", 0.2408, 0.1473, 0.1056]], "relaxed_in": "r²SCAN+rVV10", "starting_structure": "a measured one from the Crystallography Open Database"}, "values": {"refractive_index_at_long_wavelengths": 1.83, "electronic_permittivity": 3.35, "refractive_index_at_589_nm": 2.04, "refractive_index_at_589_nm_by_polarisation": {"at 55° from a": 1.61, "at 39° from c": 1.72, "at 37° from a": 2.64}, "birefringence_at_long_wavelengths": 0.595, "birefringence_at_589_nm": 1.029, "abbe_number": null, "onset_of_direct_absorption_at_1_per_μm_eV": 2.52, "onset_above_band_gap_eV": 0.0, "onset_of_direct_absorption_at_10_per_μm_eV": 2.53, "direct_absorption_at_589_nm_per_μm": 0, "efficiency_of_an_ideal_solar_cell_0.5_μm_thick_by_direct_absorption_percent": 12.1}, "ground_state": {"method": "r²SCAN+rVV10", "program": "dft", "energy_above_hull_meV_per_atom": 174, "magnetic_order": "none"}, "notes_on_the_results": {"notes": ["Every transition is moved up by 0.59 eV, which makes the least direct gap 2.52 eV, as in HSE06. That is also its band gap.", "The transition across r²SCAN+rVV10's least direct gap, at the zone-boundary point k = (0.5, 0.5, 0.5), is allowed: its Kane energy 2|p|²/m is 2.37 eV, as a mean over polarisations.", "Some polarisation reaches 1 per μm at 2.52 eV, and each has done so by 4.23 eV. But they don't all reach it at once until 4.40 eV.", "Up to 10 eV, the mean ε₂, smoothed by 0.1 eV, has 7 peaks, of which the lowest in energy and the most prominent are 3.3 at 2.9 eV, 2.8 at 3.4 eV, 1.2 at 6.5 eV and 1.5 at 7.4 eV.", "The mean index rises by 0.6134 from 656 to 486 nm, for an Abbe number of 1.7, which doesn't count, since the crystal absorbs at or near those wavelengths.", "Sunlight (AM1.5G) offers 6.0 mA/cm² above the band gap of 2.52 eV, of which a film 500 nm thick on a mirror, with no reflection at its front, absorbs 5.9. With only the radiative loss of a perfect absorber with that gap, a film's efficiency would be 12.1%.", "The remaining notes are on the crystal's structure and ground state.", "Its volume ends 7% smaller than in the measured structure from which it began. The calculation leaves out thermal and zero-point expansion.", "In our tests on crystals of molecules, so narrow a gap in r²SCAN+rVV10 was typically 25 to 40% narrower than HSE06's, which may itself be too narrow."]}, "run_times": {"this_property": ["HSE06 single point with band energies (45 atoms, 30 k-points, bands at 5 k-points): 27 s on 32 vCPUs (AMD EPYC).", "r²SCAN+rVV10 single point with independent-particle optics (45 atoms, 40 k-points, 20-point k-mesh for the optics, 167 bands, k·p interpolation between the k-points): 33 s on 16 vCPUs (AMD EPYC).", "r²SCAN+rVV10 single point with independent-particle optics (45 atoms, 40 k-points, 1 k-point for the optics, 58 empty bands): 34 s on 16 vCPUs (AMD EPYC).", "Together these used 32 vCPU-minutes."]}}